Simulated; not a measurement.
{"formula": "Zn4TeSe2S", "space_group": "I-42m", "property": "shifts of the vibrations at Γ with pressure", "method": {"name": "harmonic modes at Γ, from force constants by perturbation theory in r²SCAN, in cells with 2% less and more volume, with the shape and atoms relaxed", "program": "The DFT code, with our own scripts for the modes and their slopes", "known_error": "In our tests on 14 insulators without moments, half of 62 measured slopes, all under 10 cm⁻¹ per GPa, were met within 0.4, and nine in ten within 1.1."}, "notes": ["A Grüneisen parameter is −d ln ν/d ln V, and a slope is that times the frequency over the bulk modulus, both at zero pressure and 0 K.", "In our tests, two codes' Grüneisen parameters differed by up to 0.15 for lines above 170 cm⁻¹, and mostly by up to 0.4 for those from 90 to 150, and none under 90 was compared. For a line near 90 cm⁻¹ that pressure softens fast, they were −5.9 and −4.4.", "Polar modes are taken at their transverse frequencies.", "The values leave out spin–orbit coupling.", "The remaining notes are on the crystal's structure and ground state.", "The gap in r²SCAN is typically 20 to 30% too narrow, by our tests.", "With spin–orbit coupling a gap in r²SCAN is usually too narrow, so it needn't be nearer the real one than the gap without."], "structure": {"cell": {"a": 5.711, "c": 11.396}, "sites": [["Zn", "8i", 0.2302, 0.2302, 0.3737], ["Te", "2a", 0, 0, 0], ["Se", "4d", 0, 0.5, 0.25], ["S", "2b", 0, 0, 0.5]], "relaxed_in": "r²SCAN", "starting_structure": "a calculated one from the Alexandria database"}, "values": {"highest_mode_slope_cm-1_per_GPa": 8.7, "highest_mode_gruneisen_parameter": 1.89, "least_gruneisen_parameter_of_modes_from_50_cm-1": -0.9, "modes": [{"frequency_cm-1": 71, "symmetry": "E", "allowed_in": "Raman and infrared", "gruneisen_parameter": -0.9, "slope_cm-1_per_GPa": -1.0, "kinetic_energy_and_motion": "Zn 58%, Te 23%, Se 17%"}, {"frequency_cm-1": 88, "symmetry": "E", "allowed_in": "Raman and infrared", "gruneisen_parameter": 0.1, "slope_cm-1_per_GPa": 0.1, "kinetic_energy_and_motion": "Zn 76%, Se 16%"}, {"frequency_cm-1": 94, "symmetry": "B1", "allowed_in": "Raman", "gruneisen_parameter": -0.2, "slope_cm-1_per_GPa": -0.3, "kinetic_energy_and_motion": "Zn 64%, Se 36%"}, {"frequency_cm-1": 96, "symmetry": "B2", "allowed_in": "Raman and infrared", "gruneisen_parameter": -0.1, "slope_cm-1_per_GPa": -0.1, "kinetic_energy_and_motion": "Zn 58%, Te 33%"}, {"frequency_cm-1": 174, "symmetry": "A2", "allowed_in": "neither Raman nor infrared", "gruneisen_parameter": 1.3, "slope_cm-1_per_GPa": 3.6, "kinetic_energy_and_motion": "Zn 100%; stretches Zn–Se"}, {"frequency_cm-1": 175, "symmetry": "E", "allowed_in": "Raman and infrared", "gruneisen_parameter": 1.48, "slope_cm-1_per_GPa": 4.1, "kinetic_energy_and_motion": "Te 42%, Zn 31%, Se 24%"}, {"frequency_cm-1": 179, "symmetry": "A1", "allowed_in": "Raman", "gruneisen_parameter": 1.09, "slope_cm-1_per_GPa": 3.0, "kinetic_energy_and_motion": "Zn 100%"}, {"frequency_cm-1": 182, "symmetry": "B2", "allowed_in": "Raman and infrared", "gruneisen_parameter": 1.5, "slope_cm-1_per_GPa": 4.3, "kinetic_energy_and_motion": "Zn 49%, Te 45%"}, {"frequency_cm-1": 197, "symmetry": "B2", "allowed_in": "Raman and infrared", "gruneisen_parameter": 1.58, "slope_cm-1_per_GPa": 4.9, "kinetic_energy_and_motion": "Se 64%, Zn 35%; stretches Zn–Se"}, {"frequency_cm-1": 198, "symmetry": "A1", "allowed_in": "Raman", "gruneisen_parameter": 1.21, "slope_cm-1_per_GPa": 3.8, "kinetic_energy_and_motion": "Zn 100%"}, {"frequency_cm-1": 199, "symmetry": "E", "allowed_in": "Raman and infrared", "gruneisen_parameter": 1.82, "slope_cm-1_per_GPa": 5.7, "kinetic_energy_and_motion": "Se 55%, Zn 41%; stretches Zn–Se"}, {"frequency_cm-1": 201, "symmetry": "E", "allowed_in": "Raman and infrared", "gruneisen_parameter": 1.94, "slope_cm-1_per_GPa": 6.1, "kinetic_energy_and_motion": "Se 58%, Zn 33%; stretches Zn–Se"}, {"frequency_cm-1": 205, "symmetry": "B1", "allowed_in": "Raman", "gruneisen_parameter": 2.1, "slope_cm-1_per_GPa": 6.8, "kinetic_energy_and_motion": "Se 64%, Zn 36%; stretches Zn–Se"}, {"frequency_cm-1": 290, "symmetry": "E", "allowed_in": "Raman and infrared", "gruneisen_parameter": 1.69, "slope_cm-1_per_GPa": 7.7, "kinetic_energy_and_motion": "S 82%, Zn 15%; stretches Zn–S"}, {"frequency_cm-1": 291, "symmetry": "B2", "allowed_in": "Raman and infrared", "gruneisen_parameter": 1.89, "slope_cm-1_per_GPa": 8.7, "kinetic_energy_and_motion": "S 87%; stretches Zn–S"}], "bulk_modulus_GPa": 64, "percent_change_of_axes_for_1_percent_of_volume": {"a": 0.34, "c": 0.32}}, "ground_state": {"method": "r²SCAN", "program": "dft", "energy_above_hull_meV_per_atom": 22, "magnetic_order": "none"}, "notes_on_the_results": {"notes": ["A separate calculation of its harmonic spectrum, by frozen waves, found no imaginary mode at its own wavevectors."]}, "run_times": {"this_property": ["r²SCAN relaxation in a fixed cell, 5 runs (8 atoms, 200 k-points): from 13 s (1 step) to 19 s (2 steps) on 4 vCPUs (AMD EPYC), summing to 84 s.", "r²SCAN DFPT Γ-point phonons with their ground state, 3 runs (8 atoms, 75 k-points): 14 to 18 s each on 16 vCPUs (AMD EPYC), summing to 48 s.", "Together these used 18 vCPU-minutes."]}}